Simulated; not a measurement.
{"formula": "In2AsP", "space_group": "R3m", "property": "self-trapping of a carrier as a small polaron", "of": {"carrier": "hole"}, "method": {"name": "r²SCAN+rVV10 supercell at one k-point, searched from several distortions in PBEsol, with the carrier's self-interaction avoided by taking its energy from an orbital of the distorted, neutral cell and its forces from a run with a twentieth of it", "program": "VASP 6.6.1, with our DFT code for the permittivities", "known_error": "In 34 cases in oxides and halides, of which only three were free holes, it agreed with measurement on whether a carrier traps itself."}, "notes": ["A starting distortion around a single atom was calculated for In, As and P."], "caution": "Some of these results are doubtful; see the notes after them.", "structure": {"cell": {"a": 4.23, "c": 20.728}, "sites": [["In", "3a", 0, 0, 0], ["In", "3a", 0, 0, 0.4955], ["As", "3a", 0, 0, 0.6224], ["P", "3a", 0, 0, 0.1231]], "relaxed_in": "r²SCAN+rVV10", "starting_structure": "a calculated one from the Alexandria database"}, "values": {"trapping_energy_eV": 0.0}, "ground_state": {"method": "r²SCAN+rVV10", "program": "our DFT code", "energy_above_hull_meV_per_atom": 6, "magnetic_order": "none"}, "notes_on_the_results": {"notes": ["The supercell has 48 atoms, and its images lie 11.2 Å apart. In that cell, at one mean-value k-point, away from Γ, VASP relaxed five starting distortions with PBEsol, in which none bound the hole, and then the likeliest of them with r²SCAN+rVV10. In r²SCAN+rVV10, at that k-point, the undistorted cell's highest filled orbital is 45% on As, 30% on P and 25% on In, counting only what lies within spheres about the atoms.", "No self-trapped hole was found. From the likeliest starting structure it spread too far to count as localised in both functionals, even when the forces that it exerts on the atoms were artificially increased. So the trapping energy is given as 0. A large polaron, wider than the cell, isn't ruled out.", "Another form of this crystal is 4 meV per atom lower, so this one may be unstable to a distortion that this supercell can't hold.", "The remaining notes are on the crystal's structure and ground state.", "At its size, the gap in r²SCAN+rVV10 is typically 20 to 40% too narrow, by our tests, and can be under half the real one."]}, "run_times": {"this_property": ["Our DFT code, r²SCAN single point, 2 runs (4 atoms): 6 s (108 k-points) and 7 s (392 k-points) on 4 vCPUs (AMD EPYC).", "Our DFT code, r²SCAN single point with band energies, 4 runs (4 atoms, 242 k-points): from 6 s (bands at 19 k-points) to 13 s (bands at 150 k-points) on 4 vCPUs (AMD EPYC), summing to 31 s.", "Our DFT code, r²SCAN DFPT Γ-point phonons, permittivity and Born charges with their ground state (4 atoms, 392 k-points, further k-points of its own for the field's response): 47 s on 16 vCPUs (AMD EPYC)."]}}